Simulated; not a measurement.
{"formula": "LaRhH2", "space_group": "P4/mmm", "property": "electric field gradients and quadrupole couplings", "method": {"name": "r²SCAN", "program": "dft", "known_error": "In our tests on 74 crystals, 83 quadrupole couplings of various elements lay typically 10% from the measured ones, and within 25% four times in five, though small ones can be far off."}, "notes": ["The gradients are for atoms at rest. Vzz is the tensor's principal value of largest size. A coupling is the size of eQVzz/h, for the isotope's tabulated quadrupole moment Q (Stone, IAEA, INDC(NDS)-0833, 2021).", "Our tests had no ²H."], "caution": "Some of these results are doubtful; see the notes after them.", "values": {"sites": {"La": {"Vzz_1e21_V_per_m2": -3.11, "asymmetry": 0.0, "Vzz_axis": "along c", "isotope": "139La", "quadrupole_coupling_size_MHz": 15.5, "highest_NQR_line_MHz": 3.32}, "Rh": {"Vzz_1e21_V_per_m2": 7.42, "asymmetry": 0.0}, "H": {"Vzz_1e21_V_per_m2": 0.43, "asymmetry": 0.09, "isotope": "2H", "quadrupole_coupling_size_MHz": 0.03, "highest_NQR_line_MHz": 0.023}}}, "structure": {"cell": {"a": 3.706, "c": 3.824}, "sites": [["La", "1a", 0, 0, 0], ["Rh", "1d", 0.5, 0.5, 0.5], ["H", "2e", 0, 0.5, 0.5]], "relaxed_in": "r²SCAN", "starting_structure": "a calculated one, made by putting other elements into a structure from the Materials Project or the Crystallography Open Database and relaxing it with the learned potential PET-OMat"}, "ground_state": {"method": "r²SCAN", "program": "dft", "energy_above_hull_meV_per_atom": 31, "magnetic_order": "none"}, "notes_on_the_results": {"notes": ["At Rh and H, a coarser mesh of k-points may change the gradient by up to a quarter, or by 0.04 × 10²¹ V/m² where it is small."]}, "run_times": {"this_property": ["r²SCAN single point with electric field gradients (4 atoms, 18,522 k-points): 14 s on 16 vCPUs (Intel Xeon).", "r²SCAN single point with electric field gradients (4 atoms, 7,260 k-points): 8 s on 4 vCPUs (AMD EPYC).", "Together these used 4.3 vCPU-minutes."]}}